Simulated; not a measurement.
{"formula": "Sc3Ag3Sb4", "space_group": "I-43d", "property": "Mössbauer parameters", "of": {"nucleus": "121Sb"}, "method": {"name": "r²SCAN", "program": "dft", "known_error": "In our tests its isomer shifts missed 16 measured ones by 0.5 mm/s on average, and its quadrupole couplings missed 83 measured ones of various elements, three of them Sb's, by 10% in the median."}, "notes": ["The parameters are for atoms at rest. Velocities are for the γ ray of 37.13 keV. The coupling is eQVzz, for the ground level's tabulated quadrupole moment Q of −543 mb (Stone, IAEA, INDC(NDS)-0833, 2021).", "The isomer shift is against InSb, from the density at the nucleus by a straight line that is fitted to the measured shifts of 16 sites. In our tests that line put InSb itself at +0.47 mm/s, and not at zero. How well it ranks similar crystals hasn't been tested.", "Spin–orbit coupling is left out, which can move the gradients at and beside Sb. In our tests it moved some heavy elements' by next to nothing, and Bi's in Bi₂Se₃ by over half."], "caution": "The crystal's structure or ground state is in some doubt; see the notes after the results.", "values": {"sites": {"Sb": {"isomer_shift_mm_per_s": 0.29, "quadrupole_coupling_mm_per_s": 6.03, "Vzz_1e21_V_per_m2": -13.7, "asymmetry": 0, "Vzz_axis": "along ⟨111⟩"}}}, "structure": {"cell": {"a": 9.662}, "sites": [["Sc", "12a", 0.375, 0, 0.25], ["Ag", "12b", 0.875, 0, 0.25], ["Sb", "16c", 0.0894, 0.0894, 0.0894]], "relaxed_in": "r²SCAN", "starting_structure": "a guess, made by putting other elements into a known structure and scaling its cell"}, "ground_state": {"method": "r²SCAN", "program": "dft", "energy_above_hull_meV_per_atom": 221, "magnetic_order": "none"}, "notes_on_the_results": {"notes": ["By Löwdin's projections, Sb's valence shell holds 1.71 s and 3.95 p electrons, of which the p orbital along the axis of Vzz holds 1.41 electrons, and the two across it 1.27 each on average. These counts move charge from anions to cations, so they compare only between sites with like neighbours, and to about 0.03 electron. In our tests an imbalance of under 0.2 electron followed the gradient poorly. In a few test crystals an s electron was worth about −19 mm/s of shift, and a p electron +1.", "The remaining notes are on the crystal's structure and ground state.", "Without spin–orbit coupling, a narrow gap in r²SCAN of a compound of Sb, Te, Hg or Tl can be too wide as well as too narrow."]}, "run_times": {"this_property": ["r²SCAN single point with electric field gradients (20 atoms, 5×5×5 k-mesh): 24 s on 4 vCPUs (AMD EPYC).", "r²SCAN single point (20 atoms, 5×5×5 k-mesh): 30 s on 4 vCPUs (AMD EPYC).", "Together these used 3.6 vCPU-minutes."]}}